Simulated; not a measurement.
{"subject": "Diffusion of one Mo adatom on one layer of pseudomorphic Nb on Ta(110)", "series": ["Adatoms on one layer of pseudomorphic Nb on Ta(110), in which the adatom changes", "Mo adatoms on Ta(110), with a pseudomorphic cap beneath them, in which the cap changes"], "substrate": "The cell has Nb₁₆Ta₄₈ and one adatom, in 11.41 × 11.41 Å at 109°, and is 22.5 Å high. It was cut from the bcc crystal (a = 3.294 Å in r²SCAN+rVV10), with close-packed rows along x, and its lowest 32 atoms are held. The added element's arrangement is a chosen model, begun on the sites that continue the metal's own stacking, and wasn't compared with others, such as mixed, clustered or misfitted ones. The clean slab was relaxed in each semilocal method, also from one random shake, which found nothing lower by over 0.02 eV. No other reconstruction was tried, whatever the real face does.", "method": {"r²SCAN+rVV10": "Plane-wave PAW in the DFT code, with a cutoff of 450 eV (the middle of a smooth one), 3 × 3 k-points centred on Γ, Gaussian smearing of 0.15 eV extrapolated to zero, and a dipole correction. Sites and saddles were run without spin, unless a test of each found a lower magnetic state. Each site and saddle is converged to 0.03 eV/Å on DFT's own forces, and each saddle's DFT curvature along its path is negative or nearly zero, unless a doubt says otherwise. Forces had an SCF tolerance of 1e-6 eV an atom, which is looser than the default. Each energy had the default, and the program's search for lower electronic states.", "PBEsol": "Converged in the same way at its own lattice constant (-0.4%), with a cutoff of 420 eV. Its points began at r²SCAN+rVV10's, and it had no search of its own for other sites or paths.", "RPBE": "Converged in the same way at its own lattice constant (+1.4%), with a cutoff of 420 eV. Its points began at r²SCAN+rVV10's, and it had no search of its own for other sites or paths.", "search": "The learned potential PET-MAD-S v1.6.0 and then PET-OMAD-S v1.0.0, corrected to this case's 11 r²SCAN+rVV10 points, proposed the structures. From 6 unlike places it found 1 site and traced 2 paths between sites, and 1 exchange with one surface atom, of which DFT followed the lowest if it came within about 0.6 eV of the hops. Every energy here is DFT's, but which sites a saddle joins, and the stability of each point in other directions, rest on that corrected potential. An exchange that DFT didn't follow can still end far below the adatom's lowest site.", "left_out": "The energies have no zero-point or thermal part, and no spin–orbit coupling. The cell is neutral, and the surface has no defects but those named."}, "known_errors": ["No measurement on a strained, capped, alloyed or partly covered metal was compared. Against 87 measured barriers on flat faces, mostly of metals, r²SCAN+rVV10's median error is 26% (0.08 eV), more often too high than too low, which misses our mark of 20%. Between cases that share an adatom or a substrate and differ by over 0.1 eV, it has the right order in 169 of 186 pairs, with a mean error of 47% of the mean difference. The measurements have errors too, and those of different laboratories sometimes differ severalfold. On the 67 that all three have, the median errors are 25% in r²SCAN+rVV10, 26% in PBEsol and 19% in RPBE.", "Against 26 measured adsorption energies of metal atoms, nearly all on metals, r²SCAN+rVV10's median error is 26% (0.53 eV; always guessing the measured median gives 15%), and it binds too strongly in 21. That misses our mark of 10%.", "A harder search from other starts, begun on another potential, was made for 24 random cases of this sort. It changed none of 31 barriers by over 0.03 eV, and 2 more had a value in only one of the searches. Rearranged structures are only met by chance, and it met one over 0.1 eV below the usual search's lowest in 1 of those cases. In one its lowest site was 1.6 eV (20%) higher.", "In 15 random cases on flat metals, two more layers with a finer k-mesh and more vacuum changed barriers by a mean of 0.01 eV (2% of their mean size) and at most 0.03 eV, and adsorption energies by a mean of 0.04 eV (1% or less of their mean size) and at most 0.14 eV. In 1 case the larger cell gave no barrier. In one more the two cells' lowest sites were unlike structures, 2.8 eV apart.", "In 11 random cases on flat metals, a wider cell changed barriers by a mean of 0.01 eV (3% of their mean size) and at most 0.07 eV, and adsorption energies by a mean of 0.04 eV (1% of their mean size) and at most 0.11 eV. In one more the two cells' lowest sites were unlike structures, 1.1 eV apart."], "meanings": "An adsorption energy is from the clean slab and the free atom, and is negative where the atom binds. A barrier for hopping is the highest saddle on the lowest route that was found from the adatom's lowest site to a copy of it, less that site's energy. A structure counts as rearranged, and not as a site, if an atom of the slab has left its place, or if the adatom lies over 2 Å below where it would touch the slab from above (by covalent radii).", "energies_eV": {"barrier for hopping, in the easiest direction": {"r²SCAN+rVV10": 0.423, "PBEsol": 0.437, "RPBE": 0.406}, "adsorption energy": {"r²SCAN+rVV10": -4.307, "PBEsol": -5.386, "RPBE": -4.244}}, "agreement_between_methods": ["The barrier for hopping spans 0.031 eV among these 3 methods, or 7% of their mean size.", "The adsorption energy spans 1.142 eV among these 3 methods, or 25% of their mean size.", "They agree on the sign of each energy that more than one of them gives."], "rates_per_second": {"about": "At 25, 100, 250 and 400 °C, for crossing one copy of that saddle from the site that its barrier counts from, by transition-state theory with no tunnelling or recrossing. Every method takes r²SCAN+rVV10's prefactors, which treat the adatom alone, on a held slab, as a quantum harmonic oscillator. The prefactors haven't been checked against measurements, and an error of 0.1 eV in a barrier changes a rate 49-fold at 25 °C and 5.6-fold at 400 °C.", "hopping, in the easiest direction": {"prefactor": "1.9e12, 1.9e12, 1.9e12, 1.9e12 (from vibrations of 1.8, 3.4 and 6.4 THz at the site, and 3.1 and 6.4 THz across the saddle)", "r²SCAN+rVV10": "1.4e5, 3.7e6, 1.6e8, 1.3e9", "PBEsol": "7.9e4, 2.4e6, 1.2e8, 1.0e9", "RPBE": "2.7e5, 6.4e6, 2.4e8, 1.8e9", "fastest_over_slowest": "3.3, 2.6, 2, 1.7"}}, "routes_in_r²SCAN+rVV10": {"barrier for hopping, in the easiest direction": "Routes of this height span the whole plane. On the corrected potential one of them has 1 move, of 2.9 Å, and advances by (2.9, 0.0) Å."}, "sites_and_saddles_in_r²SCAN+rVV10": {"lowest site": {"place": "a long bridge (the lattice's own site)", "nearest_neighbours_A": "2 Nb at 2.40, 2 Nb at 2.84", "height_over_the_clean_slab's_outermost_atom_A": 1.63, "most_displaced_atom_of_the_slab": "Nb, by 0.12 Å", "adatom's_Bader_charge_e": -0.51, "adatom's_Hirshfeld_moment_muB": 0.0, "change_in_the_work_function_eV": -0.31, "atoms_around_the_adatom_A": "Mo 0.00 0.00 0.00; Nb 0.96 1.36 -1.72; Nb -0.96 -1.36 -1.72; Nb 1.96 -1.38 -1.53; Nb -1.96 1.38 -1.53; Ta 0.00 0.00 -3.96"}, "saddle of the hop": {"energy_over_the_lowest_site_eV": 0.423, "place": "a short bridge", "nearest_neighbours_A": "2 Nb at 2.35", "height_over_the_clean_slab's_outermost_atom_A": 1.74, "most_displaced_atom_of_the_slab": "Nb, by 0.17 Å", "adatom's_Bader_charge_e": -0.43, "adatom's_Hirshfeld_moment_muB": 0.0, "change_in_the_work_function_eV": -0.3, "adatom's_rough_share_of_the_motion_along_the_path": 0.89, "atoms_around_the_adatom_A": "Mo 0.00 0.00 0.00; Nb 0.52 -1.42 -1.80; Nb -0.52 1.42 -1.80; Nb 2.32 1.27 -1.65; Nb -2.32 -1.27 -1.65; Nb 3.43 -1.39 -1.71; Nb -3.43 1.39 -1.71"}}, "clean_surface": {"work_function_eV": {"r²SCAN+rVV10": 4.71, "PBEsol": 4.63, "RPBE": 4.38}, "top_layer's_d_band_centre_from_the_Fermi_level_eV": {"r²SCAN+rVV10": {"Nb": 0.98}}}, "free_atom": {"moment_muB": {"r²SCAN+rVV10": 6.0, "PBEsol": 6.0, "RPBE": 6.0}}, "run_times": ["r²SCAN+rVV10 relaxation of a bulk metal in the DFT code (1 atoms): 12 s on 8 vCPUs (AMD EPYC).", "r²SCAN+rVV10 relaxation of a clean slab (64 atoms): 770 s on 16 vCPUs (AMD EPYC).", "search for sites and paths on the learned potential PET-MAD-S v1.6.0 (65 atoms): 214 s on 8 vCPUs (Intel Xeon).", "r²SCAN+rVV10 single points that steer the search in the DFT code, 2 runs (65 atoms): 205 to 2,070 s each on 16 vCPUs (Intel Xeon).", "search for sites and paths on the learned potential PET-OMAD-S v1.0.0, corrected to the DFT points so far, 2 runs (65 atoms): 159 to 174 s each on 8 vCPUs (AMD EPYC).", "r²SCAN+rVV10 points that settle a minimum, and its search for lower states, in the DFT code (65 atoms): 1,657 s on 16 vCPUs (Intel Xeon 6975P-C).", "r²SCAN+rVV10 points that settle a saddle, and its search for lower states, in the DFT code (65 atoms): 2,366 s on 16 vCPUs (AMD EPYC).", "r²SCAN+rVV10 single point of a clean slab, with the search for lower states, in the DFT code (64 atoms): 1,047 s on 16 vCPUs (AMD EPYC).", "r²SCAN+rVV10 states of a free atom in the DFT code (1 atoms): 25 s on 8 vCPUs (AMD EPYC).", "r²SCAN+rVV10 single points for the adatom's vibrations in the DFT code, 2 runs (65 atoms): 546 to 944 s each on 16 vCPUs (AMD EPYC 9755, Intel Xeon 6975P-C).", "PBEsol relaxation of a bulk metal in the DFT code (1 atoms): 8 s on 8 vCPUs (AMD EPYC).", "PBEsol relaxation of a clean slab, 2 runs (64 atoms): 32 to 356 s each on 16 vCPUs (AMD EPYC).", "PBEsol single point of a clean slab, with the search for lower states, in the DFT code (64 atoms): 649 s on 16 vCPUs (Intel Xeon 6975P-C).", "PBEsol states of a free atom in the DFT code (1 atoms): 10 s on 8 vCPUs (AMD EPYC).", "PBEsol points that settle a minimum, and its search for lower states, in the DFT code (65 atoms): 780 s on 16 vCPUs (Intel Xeon).", "PBEsol points that settle a saddle, and its search for lower states, in the DFT code (65 atoms): 582 s on 16 vCPUs (AMD EPYC).", "RPBE relaxation of a bulk metal in the DFT code (1 atoms): 9 s on 8 vCPUs (AMD EPYC).", "RPBE relaxation of a clean slab, 2 runs (64 atoms): 41 to 382 s each on 16 vCPUs (AMD EPYC).", "RPBE single point of a clean slab, with the search for lower states, in the DFT code (64 atoms): 707 s on 16 vCPUs (Intel Xeon 6975P-C).", "RPBE states of a free atom in the DFT code (1 atoms): 9 s on 8 vCPUs (AMD EPYC).", "RPBE points that settle a minimum, and its search for lower states, in the DFT code (65 atoms): 631 s on 16 vCPUs (Intel Xeon).", "RPBE points that settle a saddle, and its search for lower states, in the DFT code (65 atoms): 738 s on 16 vCPUs (Intel Xeon)."]}